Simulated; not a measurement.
{"formula": "HgSb4S8", "space_group": "C2/c", "property": "relaxed structure and ground state", "method": {"name": "r²SCAN", "program": "VASP 6.6.1", "in_general": "The crystal is relaxed with density functional theory in VASP, a plane-wave PAW code, using r²SCAN, a meta-GGA functional, with spin. DFT starts from a learned potential's guess (PET-MAD or PET-OMat) where that lies near the starting structure, and from the starting structure too where the guess goes far. A few collinear magnetic orders are tried wherever a moment survives, and the relaxation keeps the starting symmetry unless such an order lowers it. All this is at 0 K, for perfectly ordered crystals, without zero-point energy, spin–orbit coupling, a Hubbard U or long-range dispersion forces. VASP gives the energies, forces and stresses, and our own optimiser moves the atoms and the cell, with the stress corrected for the finite cutoff."}, "values": {"volume_Å3_per_atom": 25.41, "density_g_per_cm3": 4.75, "formation_energy_eV_per_atom": -0.28, "cohesive_energy_eV_per_atom": 2.9, "band_gap_eV": 1.5, "least_direct_gap_eV": 1.81, "magnetic_order": "none"}, "structure": {"cell": {"a": 22.127, "b": 4.03, "c": 30.53, "beta": 103.9}, "sites": [["Hg", "4a", 0, 0, 0], ["Hg", "4e", 0, 0.5031, 0.25], ["Sb", "8f", 0.0715, 0.0624, 0.8686], ["Sb", "8f", 0.0728, 0.4399, 0.1182], ["Sb", "8f", 0.2155, 0.4417, 0.0426], ["Sb", "8f", 0.2155, 0.1002, 0.7919], ["S", "8f", 0.039, 0.0074, 0.6712], ["S", "8f", 0.0377, 0.493, 0.4216], ["S", "8f", 0.0908, -0.0064, 0.5589], ["S", "8f", 0.0898, 0.5013, 0.3096], ["S", "8f", 0.1836, 0.4655, 0.2288], ["S", "8f", 0.1839, 0.0153, 0.9791], ["S", "8f", 0.2235, 0.0226, 0.6484], ["S", "8f", 0.223, 0.4851, 0.8985]], "relaxed_in": "r²SCAN", "starting_structure": "a measured one from the Crystallography Open Database", "before_relaxation": {"space_group": "C2/c", "cell": {"a": 21.426, "b": 3.995, "c": 30.154, "beta": 104.26}, "sites": [["Hg", "4a", 0, 0, 0], ["Hg", "4e", 0, 0.4966, 0.25], ["Sb", "8f", 0.0747, 0.062, 0.8695], ["Sb", "8f", 0.0751, 0.4411, 0.1194], ["Sb", "8f", 0.2133, 0.435, 0.0423], ["Sb", "8f", 0.2137, 0.1015, 0.7917], ["S", "8f", 0.0394, 0.0128, 0.6727], ["S", "8f", 0.0387, 0.4879, 0.4226], ["S", "8f", 0.0936, 0.0013, 0.5595], ["S", "8f", 0.0937, 0.4915, 0.3101], ["S", "8f", 0.1814, 0.4673, 0.2278], ["S", "8f", 0.1817, 0.0138, 0.978], ["S", "8f", 0.2224, 0.0226, 0.6487], ["S", "8f", 0.2219, 0.4866, 0.8986]]}}, "measured": ["Measured at an unlisted temperature: a = 21.426 Å, b = 3.995 Å, c = 30.154 Å and β = 104.26° (Borisov et al., Crystallography Reports 55, 224, 2010; COD 9017849). The relaxed volume is 5.6% larger. In the measured cell, the relaxed fractional coordinates put every atom within 0.09 Å of its measured place."], "notes_on_the_results": {"notes": ["Relaxed HgSb₄S₈: space group C2/c, 52 atoms in the primitive cell, 25.41 Å³ per atom, 4.75 g/cm³", "Neighbours: Hg1 and Hg2 have 2 S at 2.35 Å (180° apart) [4 more S at 3.37 to 3.43 Å]. Sb1, Sb3 and Sb4 have 5 S (3 at 2.47 to 2.64 and 2 at 2.96 to 3.06 Å) [more S from 3.37 Å]. Sb2 has 5 S at 2.46 to 3.00 Å. S1 has 3 Sb (1 at 2.47, 1 at 2.65 and 1 at 2.95 Å). S2, S5 and S6 have 3 Sb (2 at 2.46 to 2.64 and 1 at 2.96 to 2.99 Å, the nearest two 93 to 99° apart). S3 and S4 have 1 Hg at 2.35 Å and 2 Sb (1 at 2.61 to 2.62 and 1 at 2.99 to 3.00 Å). S7 and S8 have 1 S at 2.07 Å and 2 Sb (1 at 2.62 and 1 at 3.04 to 3.06 Å). The shortest Sb–Sb distance is 3.66 Å and Hg–Sb 3.99 Å.", "The strongest bonds, judged by their lengths, form layers, and the shortest contact between those is Sb–S at 3.37 Å.", "DFT ends in this structure both from the starting structure and from a learned potential's guess.", "Formation energy: −0.280 eV per atom, from solid Hg (space group R-3m), rhombohedral Sb (space group R-3m) and orthorhombic S₈ (space group Fddd).", "Magnetism: no moments survive from a start with parallel spins.", "Band gap (r²SCAN): 1.50 eV, indirect, from a point near k = (0, 0.23, 0) to a point near k = (0.41, 0, −0.45). The least direct gap is 1.81 eV, at a point near k = (0.18, 0, −0.22). Here k is in the reciprocal axes of the conventional cell."]}, "run_times": {"this_calculation": ["The learned potential PET-MAD, first guess at the structure, which DFT may not use (52 atoms): 16 s on 4 vCPUs (Intel Xeon).", "VASP, r²SCAN single point, 2 runs (52 atoms, 12 k-points, spin-polarised, light settings): 28 to 33 min each on 16 vCPUs.", "The learned potential PET-OMat, finite-difference Hessian to precondition DFT's relaxation, 3 runs (52 atoms): 16 s each on 4 vCPUs, summing to 48 s.", "VASP, r²SCAN relaxation, 3 runs (52 atoms): from 54 min (12 k-points, 5 steps) to 3.9 h (20 k-points, 12 steps) on 32 vCPUs (Intel Xeon), summing to 6.8 h.", "VASP, r²SCAN single point with band energies (52 atoms, 12 k-points, bands at 172 k-points): 5.2 h on 32 vCPUs (AMD EPYC).", "Together these used 402 vCPU-hours."]}}